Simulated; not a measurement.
{"formula": "K3Nd(C2O4)3·3H2O", "space_group": "P-1", "property": "band gap under pressure", "method": {"name": "r²SCAN+rVV10, from cells of slightly less and more volume with the shape and atoms relaxed, at 0 K", "program": "our DFT code", "known_error": "In our tests of r²SCAN on nine mostly stiff crystals without moments, the gap's dE/d ln V was on average 1.0 eV from the measured one and its dE/dP 7 meV per GPa, though a soft crystal's error per GPa can be many times that; none of those tests used our PAW files with 4f in the core."}, "notes": ["With 4f held in the core, the band edges are those of the other electrons, and the real crystal may have a 4f level between them.", "The remaining notes are on the crystal's structure and ground state.", "Nd is calculated as trivalent, with its 4f electrons held in the core, so their moment and levels are left out. Its PAW file is pslibrary's, regenerated with an added f projector that was set by agreement with VASP.", "The gap in r²SCAN+rVV10 is usually too narrow, but the 4f levels that are left out, above all Pr's and Tb's, can really lie inside a wide gap, and make the real one narrower still."], "caution": "Some of these results are doubtful; see the notes after them.", "structure": {"cell": {"a": 8.405, "b": 9.261, "c": 9.626, "alpha": 97.77, "beta": 90, "gamma": 95.8}, "sites": [["K", "2i", 0.0472, 0.3137, 0.387], ["K", "2i", 0.2932, 0.1385, 0.1105], ["K", "2i", 0.3438, 0.7905, 0.3027], ["Nd", "2i", 0.2317, 0.3544, 0.7732], ["H", "2i", 0.1383, 0.8557, 0.9747], ["H", "2i", 0.2731, 0.101, 0.5289], ["H", "2i", 0.2728, 0.7616, 0.9967], ["H", "2i", 0.3775, 0.2363, 0.4933], ["H", "2i", 0.3764, 0.0103, 0.7964], ["H", "2i", 0.4289, 0.8859, 0.6898], ["C", "2i", 0.0353, 0.4594, 0.0568], ["C", "2i", 0.0356, 0.9281, 0.3215], ["C", "2i", 0.0696, 0.0194, 0.7912], ["C", "2i", 0.3259, 0.6183, 0.5985], ["C", "2i", 0.4701, 0.5769, -0.0005], ["C", "2i", 0.4929, 0.5806, 0.6474], ["O", "2i", 0.0005, 0.798, 0.3466], ["O", "2i", 0.0084, 0.5068, 0.8192], ["O", "2i", 0.026, 0.9005, 0.8328], ["O", "2i", 0.1302, 0.367, 0.0171], ["O", "2i", 0.1476, 0.0161, 0.375], ["O", "2i", 0.1938, 0.1036, 0.8324], ["O", "2i", 0.2139, 0.5142, 0.5906], ["O", "2i", 0.2136, 0.8374, 0.0466], ["O", "2i", 0.3112, 0.7442, 0.573], ["O", "2i", 0.3404, 0.1863, 0.5738], ["O", "2i", 0.3516, 0.5849, 0.9232], ["O", "2i", 0.3904, 0.3244, 0.3506], ["O", "2i", 0.4554, 0.3163, 0.925], ["O", "2i", 0.4707, 0.9642, 0.7631], ["O", "2i", 0.4954, 0.4544, 0.682]], "relaxed_in": "r²SCAN+rVV10", "starting_structure": "a calculated one from the Materials Project"}, "values": {"gap_slope_with_pressure_meV_per_GPa": -28.8, "gap_slope_with_log_volume_eV": 0.84, "least_direct_gap_slope_with_log_volume_eV": 1.3, "hydrostatic_bulk_modulus_GPa": 29.1}, "ground_state": {"method": "r²SCAN+rVV10", "program": "our DFT code", "energy_above_hull_meV_per_atom": 54, "band_gap_eV": 3.6, "magnetic_order_without_4f_moments": "none"}, "notes_on_the_results": {"notes": ["With 2% less and more volume (steps of 0.02 in ln V), and the shape and atoms relaxed, the pressure changes by +0.61 and −0.55 GPa, which is a bulk modulus of 29.1 GPa. Each 1% of volume changes a by 0.32%, b by 0.34% and c by 0.36%, and the angles too.", "The r²SCAN+rVV10 gap changes by −17 meV when squeezed and by +17 meV when stretched, so dE/d ln V is 0.84 eV and dE/dP is −28.8 meV per GPa.", "The least direct gap changes by −28 meV when squeezed and by +24 meV when stretched, so its dE/d ln V is 1.30 eV and its dE/dP is −44.7 meV per GPa.", "A slope of under 1 eV in the volume is within the method's error, so even its sign is unsure."]}, "run_times": {"this_property": ["Our DFT code, r²SCAN+rVV10 relaxation in a fixed cell, 11 runs (62 atoms, 60 k-points): from 68 s (4 steps) to 2.9 min (8 steps) on 16 vCPUs, summing to 19 min.", "Our DFT code, r²SCAN+rVV10 single point with band energies, 3 runs (62 atoms, 18 k-points, bands at 65 k-points): 26 to 56 s each on 16 vCPUs, summing to 1.9 min.", "Together these used 5.5 vCPU-hours."]}}